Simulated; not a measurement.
{"formula": "Nb", "space_group": "Im-3m", "property": "the elastic constants, and the bulk, shear and Young's moduli", "method": {"name": "small strains, starting from the crystal as relaxed in vdW-DF2", "program": "VASP 6.6.1", "run_in": "vdW-DF2", "as_run": ["VASP strained the relaxed crystal, in vdW-DF2."], "in_general": "The cell is strained slightly along each independent direction, its atoms are relaxed, and the elastic constants are read from the stresses, in the ground state's own method and magnetic order. The moduli are Hill's means for a dense polycrystal at 0 K. They say how a perfect crystal gives at first, and nothing of when it yields or breaks. Our DFT code, VASP or ABINIT gives the forces and stresses, and our own scripts fit the constants to them. Outside our DFT code they also relax the atoms, and they correct VASP's stress for its cutoff."}, "notes": ["VASP strained the relaxed crystal, in vdW-DF2."], "caution": "Some of these results are doubtful; see the notes after them.", "values": {"bulk_modulus_in_GPa": 155, "shear_modulus_in_GPa": 22, "Young's_modulus_in_GPa": 63}, "structure": {"cell": {"a": 3.379}, "sites": [["Nb", "2a", 0, 0, 0]], "relaxed_in": "vdW-DF2", "starting_structure": "a measured one from the Crystallography Open Database"}, "notes_on_the_results": {"notes": ["Elastic constants in GPa (atoms relaxed under strains of about 2%): C₁₁ = 216, C₁₂ = 125, C₄₄ = 12.8.", "A polycrystal, by Hill's mean: bulk modulus 155 GPa, shear modulus 21.9 GPa, Young's modulus 62.7 GPa, Poisson's ratio 0.43. The crystal is so anisotropic that the mean is only a rough guide, since Reuss's and Voigt's bounds put the shear modulus between 18.0 and 25.8 GPa."]}, "run_times": {"this_calculation": ["The learned potential PET-OMat, finite-difference Hessian to precondition DFT's relaxation, 2 runs (1 atom): 1 s each on 4 vCPUs (AMD EPYC).", "VASP, vdW-DF2 relaxation in a fixed cell for the elastic constants, 2 runs (1 atom, 28×28×28 k-mesh, 1 step): 1.7 to 1.8 min each on 16 vCPUs.", "Together these used 56 vCPU-minutes."]}}